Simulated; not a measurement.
{"fragment": "Ni(acac)2", "formula": "NiC10H14O4", "covered_by": "CH3CH(CH2)CH3*, 3 in the cell, or 1.8 a nm²", "abbreviations": {"CH3CH(CH2)CH3": "isobutyl, C4H9", "acac": "acetylacetonate, C5H7O2"}, "face": "NiAl(110)", "about": "Part of a network of reactions for the thermal atomic layer deposition of NiAl on itself. The slab was cut from the crystal at rev-vdW-DF2's lattice (a = 2.881 Å), and is 6.2 Å thick, with its lowest 50% of atoms held and Al and Ni outermost. In rev-vdW-DF2 it had the lowest surface energy of 8 endings of 5 low-index faces that aren't polar, each in its smallest cell, at chemical potentials midway between those of the film's equilibria with its two neighbouring solids. In rev-vdW-DF2's tests of this slab with Cl, CO and an adatom, a finer k-mesh than the energies' moved an energy of adsorption by up to 0.02 eV (1.2%), a wider cell (where the site was the same) by 0.01 eV (1.1%), and more held layers by 0.04 eV (2.9%), where the percentages are of those energies' mean size.", "method": "Plane-wave PAW DFT in our DFT code. rev-vdW-DF2 made the structures and vibrations, from starts that learned potentials proposed, and r²SCAN+rVV10, optB88-vdW and RPBE are single points on those structures. optB88-vdW is close kin to rev-vdW-DF2, so their agreement shows little. RPBE has no dispersion, so it binds large fragments too weakly, to the slab and to each other. A star marks what is adsorbed. Energies are electronic, with no zero-point energy unless they say so. PET-MAD ran with D3 dispersion. The slab is Al56Ni56, with its lowest 56 atoms held, in a cell of 1.64 nm² by 25 Å, with a dipole correction. Its k-mesh is 2×2 shifted for structures and 3×3 for energies, which are extrapolated from a Gaussian smearing of 0.2 eV. Each energy had a search for lower electronic states. rev-vdW-DF2's also tested for a magnet, and the other methods have spin only where it found one. In a bond or a structure the slab's atoms are marked (s) and the layer's (l), and z is from the slab's highest atom under the layer alone. Atoms count as bonded within 1.22 times the sum of their covalent radii plus 0.1 Å, and hollows of different stacking aren't told apart. Wavenumbers are with the slab held still, so by the reduced mass the stretch of a bond to one of its atoms is too low, by up to about half where that atom is much the lighter. The layer is held still too, so the stretch of a heavy atom's bond to one of its light atoms can be several times too low. The layer's copies are spectators, and whatever the equation names is added to them. Every structure has that same count, which stay whole on the slab but are arranged anew, and its energy is taken against the layer alone, as its own search arranged it, which needn't be the lowest way. What is added can squeeze the spectators into the rest of a small cell, which can cost more than on a wide face at this coverage. Only a metal atom that is added, bare or in a complex, may bond to spectators, and not if one of its ligands is their like. Any other bond to one counts as another species, and so as another step. Whether such a layer would form, or last at a process's temperature, isn't tested here.", "the_layer_alone_in_rev-vdW-DF2": {"copies_by_their_bonds": {"C to 1 Al": 2, "C to 1 Al and 1 Ni": 1}}, "known_errors": ["Against 9 binding energies of H, O and small molecules on Ru, Rh and Ir, derived from measurements, the mean absolute error was 0.33 eV (29% of the mean size) in rev-vdW-DF2, 0.49 (43%) in r²SCAN+rVV10, 0.33 (29%) in optB88-vdW and 0.29 (25%) in RPBE. In rev-vdW-DF2, all of them were too strong. RPBE's error is mostly that of NH₃ and two alkanes, which it binds too weakly or not at all. In rev-vdW-DF2, 7 differences between them of over 0.2 eV (0.61 on average) were 25% off, and 100% had the right sign. So rev-vdW-DF2 missed our pass mark (0.2 eV and 25%, with differences under 50% off and 85% right in sign). Trends between faces are barely tested. No measured case had a halogen, a precursor or a large ligand, or was on Mo or a compound.", "In all 26 whole reactions that were checked against tabulated enthalpies (of metal halides, carbonyls and RuO₄), all four methods put the way from the gaseous precursor to the film too far uphill, by a mean 1.6 to 1.9 eV a molecule (47% to 57% of the mean size). Their spread doesn't show this error, and how it's shared among the steps is unknown.", "That check is of clean faces. Among spectators only two values were checked, water's binding among O on Ru and CO's barrier to burning among O on Rh (with 0.44 of a layer, against the measured 0.5), and the mean absolute error was 0.18 eV (20% of the mean size) in rev-vdW-DF2, 0.33 (37%) in r²SCAN+rVV10, 0.18 (21%) in optB88-vdW and 0.27 (30%) in RPBE. These are too few for a pass.", "A lower arrangement may exist. A fragment that is no step's reactant has seldom had such a start.", "Of 161 random states and tops on covered faces, a search twice as long from another seed found one lower by over 0.1 eV for 29 (18%), by 1.12 eV at most, and only a higher one for 25. It found one for 1 of the 2 that had none.", "In 14 random cases with no spin in the narrower cells, VASP's r²SCAN+rVV10 gave the saddles' heights over their two ends within 0.008 eV of this program's on average (1.0% of their mean size), and 0.04 eV at worst."], "search": "The learned potential PET-MAD relaxed 56 starts, and then 56 changes to the lowest. The starts brought the free molecule down onto the layer or into a hole in it, or took its poses from the clean face, so a lower form may lie behind a barrier. Another learned potential relaxed the lowest again. DFT relaxed 5 of the proposed structures.", "reaction": "Ni(acac)2(g) → Ni(acac)2*", "its_energy_eV": {"covered": {"rev-vdW-DF2": -1.94, "r²SCAN+rVV10": -2.44, "optB88-vdW": -2.39, "RPBE": 0.43, "range": "2.87 eV, 159% of their mean size (0.50 eV without RPBE)", "signs": "differ, but only by RPBE's"}, "clean": {"rev-vdW-DF2": -1.77, "r²SCAN+rVV10": -2.35, "optB88-vdW": -2.03, "RPBE": 0.06}}, "rise_from_the_clean_face_eV": {"rev-vdW-DF2": -0.17, "r²SCAN+rVV10": -0.09, "optB88-vdW": -0.36, "RPBE": 0.37, "range": "0.73 eV, 295% of their mean size (0.27 eV without RPBE)", "signs": "differ, but only by RPBE's"}, "entrance": "PET-MAD pressed the molecule through the layer onto the slab and lifted it off in several ways, and DFT relaxed only the highest point of the lowest one or two, with the height of its centre held and springs that keep its bonds from stretching far, which can raise it. A point whose layer then moved by over 0.8 Å is passed over, so the easiest way in may be lower. It lay 5.8 Å from the slab, and at -0.10 eV against the free molecule in rev-vdW-DF2. So no clear barrier over the gas was seen, but the potential may hide one further in. The layer moved by up to 0.4 Å in that relaxation, so a point further in may lie higher.", "in_rev-vdW-DF2": {"bonded": "Ni to 2 Al and 2 Ni; O to 1 Al (×2)", "bonded_on_the_clean_face": "Ni to 2 Al and 2 Ni; O to 1 Al (×2)", "bonds_to_the_slab_Å": {"Ni1–Ni(s)": [2.56, 2.59], "Ni1–Al(s)": [2.66, 2.71], "O15–Al(s)": [1.91], "O21–Al(s)": [1.9]}, "own_bonds_Å": {"C2–C6": 1.51, "Ni1–O7": 2.0, "C6–O7": 1.26, "C6–C8": 1.43, "C8–C10": 1.38, "C10–C11": 1.49, "Ni1–O15": 2.06, "C10–O15": 1.32, "C16–C20": 1.49, "Ni1–O21": 2.07, "C20–O21": 1.32, "C20–C22": 1.38, "C22–C24": 1.43, "C24–C25": 1.51, "Ni1–O29": 2.02, "C24–O29": 1.26}, "bader_charge_e": -0.94, "bader_charges_e": {"Ni1": 0.7, "C2": 0.01, "C6": 0.84, "O7": -1.12, "C8": -0.05, "C10": 0.64, "C11": -0.0, "O15": -1.3, "C16": 0.0, "C20": 0.64, "O21": -1.29, "C22": -0.06, "C24": 0.84, "C25": -0.0, "O29": -1.12}, "work_function_eV": {"the_layer_alone": 4.25, "with_it": 3.8}, "moment_of_the_cell_μB": 1.32, "to_the_nearest_spectators_Å": ["H14–H(l) 2.26", "H17–H(l) 2.37", "H9–H(l) 2.41"], "structure_Å": "Ni1 0.00 0.00 1.92; C2 2.63 1.76 4.84; H3 2.90 0.81 5.31; H4 3.48 2.07 4.21; H5 2.47 2.54 5.60; C6 1.43 1.57 3.94; O7 1.38 0.51 3.28; C8 0.45 2.61 3.90; H9 0.57 3.43 4.60; C10 -0.64 2.71 3.05; C11 -1.55 3.89 3.15; H12 -1.24 4.58 3.94; H13 -1.55 4.43 2.18; H14 -2.58 3.56 3.33; O15 -0.94 1.83 2.12; C16 1.62 -3.81 3.21; H17 2.54 -3.34 3.59; H18 1.25 -4.56 3.93; H19 1.89 -4.32 2.26; C20 0.59 -2.77 2.92; O21 0.98 -1.81 2.10; C22 -0.67 -2.84 3.48; H23 -0.88 -3.74 4.06; C24 -1.71 -1.86 3.42; C25 -3.09 -2.26 3.87; H26 -3.65 -2.55 2.97; H27 -3.08 -3.12 4.56; H28 -3.61 -1.41 4.33; O29 -1.56 -0.68 3.00; Al(s) -1.18 1.74 0.22; Al(s) 1.19 -1.65 0.21; Ni(s) 1.15 0.81 -0.25; Ni(s) -1.14 -0.74 -0.25; H(l) -3.78 2.60 1.68; H(l) 4.22 -2.84 2.00; H(l) 1.27 5.63 3.91"}, "run_times": ["a search for a fragment's layers with the learned potential PET-MAD (255 atoms): 14,221 s on 16 vCPUs (Intel Xeon).", "anneals by molecular dynamics, and relaxations with a learned potential, and not DFT (151 atoms): 78 s on one shared H100.", "relaxations with a learned potential, and not DFT, 2 runs (151 to 180 atoms): 2 to 4 s each on one shared H100.", "rev-vdW-DF2 relaxation of a slab in our DFT code, 9 runs (151 to 180 atoms): 219 to 4,557 s each on 16 vCPUs (AMD EPYC, Intel Xeon).", "rev-vdW-DF2 single point on a slab in our DFT code, with a search for lower electronic states, 3 runs (151 atoms): 80 to 860 s each on 16 vCPUs (Intel Xeon).", "a search for a fragment's poses with the learned potential PET-MAD (141 atoms): 1,424 s on 16 vCPUs (AMD EPYC).", "a search for a fragment's poses among spectators with the learned potential PET-MAD (180 atoms): 2,268 s on 16 vCPUs (AMD EPYC).", "r²SCAN+rVV10 single point on a slab in our DFT code, with a search for lower electronic states, 3 runs (151 to 180 atoms): 260 to 676 s each on 16 vCPUs (AMD EPYC, Intel Xeon).", "optB88-vdW single point on a slab in our DFT code, with a search for lower electronic states, 3 runs (151 to 180 atoms): 154 to 430 s each on 16 vCPUs (AMD EPYC, Intel Xeon).", "RPBE single point on a slab in our DFT code, with a search for lower electronic states, 3 runs (151 to 180 atoms): 88 to 141 s each on 16 vCPUs (AMD EPYC, Intel Xeon).", "rev-vdW-DF2 single point on a slab in our DFT code, with a search for lower electronic states, 3 runs (151 to 180 atoms): 229 to 333 s each on 32 vCPUs (AMD EPYC).", "rev-vdW-DF2 force constants of an adsorbate by finite differences in our DFT code, 5 runs (180 atoms): 1,410 to 2,399 s each on 16 vCPUs (AMD EPYC, Intel Xeon).", "r²SCAN+rVV10 single point on a slab in our DFT code, with a search for lower electronic states (180 atoms): 550 s on 32 vCPUs (AMD EPYC).", "optB88-vdW single point on a slab in our DFT code, with a search for lower electronic states (180 atoms): 197 s on 32 vCPUs (AMD EPYC).", "RPBE single point on a slab in our DFT code, with a search for lower electronic states (180 atoms): 156 s on 32 vCPUs (AMD EPYC).", "rev-vdW-DF2 relaxation with a molecule's height held in our DFT code, with the learned potential PET-MAD choosing the steps, 2 runs (180 atoms): 603 to 1,813 s each on 16 vCPUs (AMD EPYC, Intel Xeon).", "a run of our DFT code that needed more memory, 2 runs (151 to 180 atoms): 303 to 841 s each on 16 vCPUs (AMD EPYC, Intel Xeon)."]}